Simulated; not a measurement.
{"formula": "LiIO3", "space_group": "P6_3", "property": "the electronic and static permittivities, Born charges and optical vibrations at Γ", "method": {"name": "the dielectric response, starting from the crystal as relaxed in RPBE", "program": "our DFT code", "run_in": "RPBE", "as_run": ["Our DFT code calculated the response to a field and the vibrations at Γ by perturbation theory in RPBE, for the relaxed crystal."], "by_quantity": ["birefringence: RPBE, of the electrons alone, at long wavelengths; in size", "refractive index: RPBE, of the electrons alone, at long wavelengths"], "in_general": "Perturbation theory gives the electronic permittivity and, except in most magnets, the Born charges. Where it can't take the ground state's functional, another stands in. Harmonic vibrations give the ions' part. Against measurements, r²SCAN's electronic permittivity was typically 5% off (HSE06's 2%), at worst 31% high or 66% low, and the top frequency 3%. Across 120 crystals, r²SCAN's static permittivity was typically 4% off below 20, and 21% above. Our DFT code gives the electrons' response and force constants. A repeat uses VASP. Our own scripts take slopes where runs give only forces or Berry phases, impose symmetry and sum rules, find the modes, and apply Gonze and Lee's formulas."}, "notes": ["Our DFT code calculated the response to a field and the vibrations at Γ by perturbation theory in RPBE, for the relaxed crystal."], "caution": "Some of these results are doubtful; see the notes after them.", "values": {"electronic_permittivity": 3.07, "static_permittivity": 7.4, "refractive_index": 1.752, "birefringence": 0.15, "lowest_optical_vibration_at_Γ_in_cm⁻¹": 18, "highest_vibration_at_Γ_without_the_longitudinal_shift_in_cm⁻¹": 763, "highest_vibration_at_Γ_with_the_longitudinal_shift_in_cm⁻¹": 791}, "structure": {"cell": {"a": 5.723, "c": 5.656}, "sites": [["Li", "2a", 0, 0, 0], ["I", "2b", "1/3", "2/3", 0.0646], ["O", "6c", 0.1119, 0.7704, 0.2085]], "relaxed_in": "RPBE", "starting_structure": "a measured one from the Crystallography Open Database"}, "notes_on_the_results": {"notes": ["Electronic permittivity ε∞, with the ions held: 3.24 in the plane of a and b and 2.73 along c, with a mean of 3.07. Well below the gap and above the vibrations, the mean gives a refractive index of 1.752, and the birefringence is 0.150, with the lower index for a field along c.", "Born charges in e, as means over directions: Li +1.36 (principal values +1.09, +1.49 and +1.49), I +2.80 (principal values +2.17, +3.11 and +3.11), O −1.39 (principal values −2.23, −1.09 and −0.84). For a shift and a field along c they are +1.09, +2.17 and −1.09.", "Static permittivity, with the ions free and the cell held: 7.93 in the plane of a and b and 6.43 along c, with a mean of 7.43. Of the 4.36 that the ions add to the mean, 2.72 comes from the vibration at 278 cm⁻¹ (kinetic energy 82% Li and 18% O), 0.68 from that at 150 cm⁻¹ (81% Li) and 0.47 from that at 348 cm⁻¹ (76% O and 15% I). The polar vibrations' mean frequency, weighted by what each adds and taken over inverse squares, is 242 cm⁻¹. That leaves out those under 138 cm⁻¹, which together add only 0.05.", "Optical vibrations at Γ, without the longitudinal shift, run from 18 to 763 cm⁻¹, and number 27. The lowest one's kinetic energy is 68% I and 24% O, and the highest one's 93% O. With the field that a long polar wave brings, the highest frequency in any direction is 791 cm⁻¹, and that vibration's kinetic energy is 85% O and 14% I.", "The lowest frequency is too near zero to tell whether the crystal would distort, since for such a vibration a real one under 20 cm⁻¹ can't be told from an imaginary one."], "on_the_method": {"caveats": ["The lowest frequency is too near zero to tell whether the crystal would distort, since for such a vibration a real one under 20 cm⁻¹ can't be told from an imaginary one."]}}, "run_times": {"this_calculation": ["Our DFT code, RPBE DFPT Γ-point phonons, permittivity and Born charges with their ground state (10 atoms, 4×4×4 k-mesh, 4×4×4 k-mesh for the field's response in a reduced basis, 6×6×6 k-mesh for the sum of the electric susceptibility): 2.0 min on 4 vCPUs (Intel Xeon)."]}}